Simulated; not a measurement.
{"formula": "VFe9Al2", "space_group": "P4/mmm", "property": "orbital make-up of the electronic states", "method": {"name": "r²SCAN, with Löwdin's projections of the states", "program": "our DFT code", "known_error": "In our tests on 61 crystals, our DFT code and VASP agreed within 0.05 eV on a centre and 1 point on a share nine times in ten, but another choice of orbitals often changes a share by 10 to 60% of itself, and typically moves a centre by 0.1 eV, or by 0.3 for an early metal's d and 0.7 for a metal's p."}, "notes": ["Our DFT code projects the states on free atoms' orbitals, made orthogonal by Löwdin's method, and our own script averages over energy, so counts and shares are approximate.", "A shell's centre is the mean energy of the middle 80% of its filled states, over all its element's atoms, and its marks are the means around their 10% and 90% points. Its count includes its share of the bonds, so a formally empty shell has one too.", "Energies are from the Fermi level, and states are counted down to −12 eV, or −17 for V 3d and Al 3p. A shell may have gaps between its marks, so its centre is a mean and needn't be a level. Weight in a distant band can pull a mark far out, and the centre too.", "Densities of states are of both spins, and are converged to about 5%, except beside narrow peaks and in dips. Those at the Fermi level are averaged over about 0.1 eV, so beside a steep edge they take in its tail.", "The rest of the states lies in shells that aren't named, such as most elements' outer s, or in no orbital, as between the atoms. Most metals' empty p shells aren't projected on, so their neighbours' counts and shares take in part of that weight.", "The remaining notes are on the crystal's structure and ground state.", "r²SCAN puts the magnetic metals Cr, Fe and Co too low in energy beside many of their compounds, so one that has been made can seem unstable, most of all where that element is among its competing phases.", "r²SCAN can give a metal moments that are too large, or that the real one lacks, and can choose the wrong order."], "caution": "The crystal's structure or ground state is in some doubt; see the notes after the results.", "values": {"filled_shells": {"V 3d": {"electrons_per_atom": 3.9, "centre_eV": -2.52, "lower_mark_eV": -4.4, "upper_mark_eV": -0.7}, "Fe 3d": {"electrons_per_atom": 6.8, "centre_eV": -2.74, "lower_mark_eV": -4.7, "upper_mark_eV": -0.9}, "Al 3p": {"electrons_per_atom": 2.6, "centre_eV": -4.07, "lower_mark_eV": -7.0, "upper_mark_eV": -1.3}}, "states_at_the_fermi_level_per_eV_per_atom": 0.42, "mean_states_per_eV_per_atom_in_ranges_from_the_fermi_level": {"−1.5 to 0 eV": 0.84, "−0.3 to 0 eV": 0.43, "0 to 0.3 eV": 0.54, "0 to 1.5 eV": 0.92}, "shares_at_the_fermi_level_percent": {"Fe 3d": 68, "V 3d": 13, "Al 3p": 8, "the rest": 10}, "states_at_the_fermi_level_per_eV_per_atom_of_its_element": {"V 3d": 0.67, "Fe 3d": 0.38, "Al 3p": 0.21}}, "structure": {"cell": {"a": 3.565, "c": 11.393}, "sites": [["V", "1a", 0, 0, 0], ["Fe", "1c", 0.5, 0.5, 0], ["Fe", "2e", 0, 0.5, 0.5], ["Fe", "2h", 0.5, 0.5, 0.337], ["Fe", "4i", 0, 0.5, 0.1722], ["Al", "2g", 0, 0, 0.3358]], "relaxed_in": "r²SCAN", "starting_structure": "a guess, made by putting other elements into another crystal's structure, and relaxing or resizing it with learned potentials"}, "ground_state": {"method": "r²SCAN", "program": "our DFT code", "energy_above_hull_meV_per_atom": 60, "magnetic_order": "ferrimagnetic"}, "notes_on_the_results": {"notes": ["Within 1.5 eV of the Fermi level the density of states, per eV and atom and averaged over about 0.1 eV, is highest (1.32) at +1.15 eV. Within 1.5 eV of the Fermi level it is lowest (0.40) at −0.10 eV.", "The remaining notes are on the crystal's structure and ground state.", "Started from a learned potential's guess instead, DFT relaxes the crystal into another form, with space group P4/mmm and 12.05 Å³ per atom, which is 29 meV per atom lower, and which the energy above the hull doesn't count."]}, "run_times": {"this_property": ["Our DFT code, r²SCAN single point with density of states (12 atoms, 300 k-points, 1,944-point k-mesh for the density of states, spin-polarised): 86 s on 16 vCPUs (Intel Xeon)."]}}